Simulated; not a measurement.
{"formula": "La2MnO5", "space_group": "P2_1/c", "property": "electric field gradients and quadrupole couplings", "method": {"name": "r²SCAN+U (U = 1.7 eV on Mn)", "program": "dft", "known_error": "In our tests on 74 crystals, none a known magnet or with a U, 83 quadrupole couplings lay typically 10% from the measured ones, but small ones can be far off, and in four salts with nearly degenerate d orbitals Fe's Mössbauer splittings were mostly 1.6 to 3 times too large."}, "notes": ["The gradients are for atoms at rest. Vzz is the tensor's principal value of largest size. A coupling is the size of eQVzz/h, for the isotope's tabulated quadrupole moment Q (Stone, IAEA, INDC(NDS)-0833, 2021). A site's number counts its element's sites in the structure's order.", "The gradients are those of the magnetic state, whose order, uneven filling of the orbitals or slight distortion can give a site a gradient or an asymmetry that the structure's symmetry forbids. Where it makes a site's atoms differ, the largest is given. An NQR line leaves out the hyperfine field of that order, which would split it.", "The remaining notes are on the crystal's structure and ground state.", "In our tests on oxides, the gap in r²SCAN with a U missed measured ones by 0.5 eV on average, and was about as often too wide as too narrow.", "r²SCAN+U can choose the wrong magnetic order, or give one to a crystal that really has none."], "caution": "Some of these results are doubtful; see the notes after them.", "values": {"sites": {"La1": {"Vzz_1e21_V_per_m2": -17.9, "asymmetry": 0.9, "isotope": "139La", "quadrupole_coupling_size_MHz": 88.9, "highest_NQR_line_MHz": 17.4}, "La2": {"Vzz_1e21_V_per_m2": 6.59, "asymmetry": 0.36, "isotope": "139La", "quadrupole_coupling_size_MHz": 32.8, "highest_NQR_line_MHz": 6.94}, "Mn": {"Vzz_1e21_V_per_m2": 4.84, "asymmetry": 0.14, "Vzz_axis": "towards a neighbouring O", "isotope": "55Mn", "quadrupole_coupling_size_MHz": 38.6, "highest_NQR_line_MHz": 11.5}, "O1": {"Vzz_1e21_V_per_m2": -2.42, "asymmetry": 0.89, "isotope": "17O", "quadrupole_coupling_size_MHz": 1.5, "highest_NQR_line_MHz": 0.403}, "O2": {"Vzz_1e21_V_per_m2": 7.12, "asymmetry": 0.14, "isotope": "17O", "quadrupole_coupling_size_MHz": 4.41, "highest_NQR_line_MHz": 1.32}, "O3": {"Vzz_1e21_V_per_m2": 7.36, "asymmetry": 0.22, "isotope": "17O", "quadrupole_coupling_size_MHz": 4.55, "highest_NQR_line_MHz": 1.35}, "O4": {"Vzz_1e21_V_per_m2": 9.52, "asymmetry": 0.03, "isotope": "17O", "quadrupole_coupling_size_MHz": 5.9, "highest_NQR_line_MHz": 1.77}, "O5": {"Vzz_1e21_V_per_m2": 7.43, "asymmetry": 0.08, "isotope": "17O", "quadrupole_coupling_size_MHz": 4.6, "highest_NQR_line_MHz": 1.38}}}, "structure": {"cell": {"a": 9.568, "b": 5.641, "c": 7.595, "beta": 101.07}, "sites": [["La", "4e", 0.0773, 0.2348, 0.3908], ["La", "4e", 0.3316, 0.7533, 0.9589], ["Mn", "4e", 0.3616, 0.2484, 0.2147], ["O", "4e", 0.067, 0.6957, 0.892], ["O", "4e", 0.2145, 0.0329, 0.1502], ["O", "4e", 0.2328, 0.0092, 0.7098], ["O", "4e", 0.3635, 0.1832, 0.4653], ["O", "4e", 0.4868, 0.5253, 0.7111]], "relaxed_in": "r²SCAN+U (U = 1.7 eV on Mn)", "starting_structure": "a guess, made by putting other elements into another crystal's structure, and relaxing or resizing it with learned potentials"}, "ground_state": {"method": "r²SCAN+U", "program": "dft", "energy_above_hull_meV_per_atom": 0, "magnetic_order": "antiferromagnetic"}, "notes_on_the_results": {"notes": ["Among the atoms of Mn, Vzz lies along 2 different directions.", "By Löwdin's projections, Mn's d orbitals hold 5.00 electrons, and dxy + dx²−y² − (dxz + dyz)/2 − dz² is +0.08, with z along the axis of Vzz. These counts move charge from anions to cations, so they compare only between sites with like neighbours, and to about 0.03 electron. A positive imbalance makes Vzz more positive, but uneven p orbitals, which aren't counted, often outweigh it.", "Where the asymmetry is near 1, Vzz's sign and axis say little.", "The remaining notes are on the crystal's structure and ground state.", "In rougher runs, whose k-points may differ, another magnetic order lies only 0.4 meV per Mn below the one that is given, and has a gap in r²SCAN+U that is about 0.5 eV narrower."]}, "run_times": {"this_property": ["r²SCAN+U single point with electric field gradients (32 atoms, 96 k-points, spin-polarised): 73 s on 16 vCPUs (AMD EPYC).", "r²SCAN+U single point (32 atoms, 96 k-points, spin-polarised): 98 s on 16 vCPUs (AMD EPYC).", "Together these used 46 vCPU-minutes."]}}